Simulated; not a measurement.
{"formula": "BaAu(SeO3)2", "space_group": "C2/c", "property": "electric field gradients and quadrupole couplings", "method": {"name": "r²SCAN", "program": "dft", "known_error": "These runs use the DFT code's usual PAW data, as the ground state did."}, "notes": ["The gradients are for atoms at rest. Vzz is the tensor's principal value of largest size. A coupling is the size of eQVzz/h, for the isotope's tabulated quadrupole moment Q (Stone, IAEA, INDC(NDS)-0833, 2021). A site's number counts its element's sites in the structure's order.", "Spin–orbit coupling is left out, which can move the gradients at and beside Au. In our tests it moved some heavy elements' by next to nothing, and Bi's in Bi₂Se₃ by over half.", "The gradients are those of the magnetic state, whose order, uneven filling of the orbitals or slight distortion can give a site a gradient or an asymmetry that the structure's symmetry forbids. Where it makes a site's atoms differ, the largest is given. An NQR line leaves out the hyperfine field of that order, which would split it.", "The remaining notes are on the crystal's structure and ground state.", "r²SCAN can choose the wrong magnetic order, or give one to a crystal that really has none."], "caution": "The crystal's structure or ground state is in some doubt; see the notes after the results.", "structure": {"cell": {"a": 8.061, "b": 5.405, "c": 16.4, "beta": 88.4}, "sites": [["Ba", "4e", 0, 0.0305, 0.25], ["Au", "4a", 0, 0, 0], ["Se", "8f", 0.1212, 0.4981, 0.3993], ["O", "8f", 0.0038, 0.2349, 0.8957], ["O", "8f", 0.0367, 0.2815, 0.092], ["O", "8f", 0.1746, 0.4684, 0.3004]], "relaxed_in": "r²SCAN", "starting_structure": "a calculated one from the Open Quantum Materials Database"}, "values": {"sites": {"Ba": {"Vzz_1e21_V_per_m2": -8.32, "asymmetry": 0.24, "isotope": "137Ba", "quadrupole_coupling_size_MHz": 47.5, "highest_NQR_line_MHz": 23.9}, "Au": {"Vzz_1e21_V_per_m2": 23.7, "asymmetry": 0.3, "Vzz_axis": "at 87° to its shortest bond (to O)", "isotope": "197Au", "quadrupole_coupling_size_MHz": 314, "highest_NQR_line_MHz": 159}, "Se": {"Vzz_1e21_V_per_m2": -35.2, "asymmetry": 0.14}, "O1": {"Vzz_1e21_V_per_m2": 12.6, "asymmetry": 0.71, "isotope": "17O", "quadrupole_coupling_size_MHz": 7.81, "highest_NQR_line_MHz": 2.17}, "O2": {"Vzz_1e21_V_per_m2": 12.3, "asymmetry": 0.76, "isotope": "17O", "quadrupole_coupling_size_MHz": 7.59, "highest_NQR_line_MHz": 2.09}, "O3": {"Vzz_1e21_V_per_m2": 13.9, "asymmetry": 0.14, "isotope": "17O", "quadrupole_coupling_size_MHz": 8.58, "highest_NQR_line_MHz": 2.56}}}, "ground_state": {"method": "r²SCAN", "program": "dft", "energy_above_hull_meV_per_atom": 94, "magnetic_order": "antiferromagnetic"}, "notes_on_the_results": {"notes": ["By Löwdin's projections in the DFT code, Au's d orbitals hold 9.32 electrons, and dxy + dx²−y² − (dxz + dyz)/2 − dz² is −0.42, with z along the axis of Vzz. These counts move charge from anions to cations, so they compare only between sites with like neighbours, and to about 0.03 electron. A positive imbalance makes Vzz more positive, but uneven p orbitals, which aren't counted, often outweigh it.", "The gradient at Au is less sure than the known error says. Those of linear gold(I) were 11 to 38% too small, and those of square-planar gold(III) up to 1.9 mm/s off, most of all where the measured one is near zero.", "The remaining notes are on the crystal's structure and ground state.", "Without a U, the gap in r²SCAN of a compound with moments on an open d shell can be several times too narrow."]}, "run_times": {"this_property": ["r²SCAN single point with electric field gradients (40 atoms, 60 k-points, spin-polarised): 99 s on 16 vCPUs (Intel Xeon).", "r²SCAN single point (40 atoms, 60 k-points, spin-polarised): 92 s on 16 vCPUs (AMD EPYC).", "Together these used 51 vCPU-minutes."]}}